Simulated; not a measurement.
{"title": "PH₃(g) → PH₂* + H*, at the two atoms of one dimer (bare Si and bare Si) on Si(001)-2×1, with one C atom in the nearest like top site that isn't bonded to the site", "sort": "dissociative adsorption", "process": "epitaxy on Si from the vapour, or its doping, pretreatment or contamination", "equation": "PH₃(g) → PH₂* + H*", "surface": "Si(001)-2×1, with one C atom in the nearest like top site that isn't bonded to the site: rows of dimers, eight to a cell. It is clean. The site is the two atoms of one dimer (Si and Si), which are bare. In the equation, * marks a group on the surface.", "molecules": ["phosphine"], "series": [{"series": "dissociative adsorption, as a guest atom changes (reaction: PH₃(g) → PH₂* + H*; crystal: Si; face: (001)-2×1; cover of the other sites: none; at the two atoms of one dimer (bare Si and bare Si))", "what_changes": "a guest atom", "here": "with one C atom in the nearest like top site that isn't bonded to the site"}, {"series": "dissociative adsorption, as the reaction changes (crystal: Si; face: (001)-2×1; cover of the other sites: none; a guest atom: with one C atom in the nearest like top site that isn't bonded to the site; at the two atoms of one dimer (bare Si and bare Si))", "what_changes": "the reaction", "here": "PH₃(g) → PH₂* + H*"}], "method": {"slab": "The slab has 7 atomic layers, and was built at the bulk's r²SCAN+rVV10 lattice constants. Its lowest two layers are held, as is the underside's ending of H. The top's reconstruction and cover were chosen, and weren't tested against others. For this record DFT relaxed all but the 64 held atoms of the slab's 144 (Si₁₁₁CH₃₂), in a periodic cell of 15.37 by 15.37 Å at 90° (2.36 nm²) that is 25 Å high.", "dft": "Plane-wave PAW DFT in our DFT code, with a cutoff of 510 eV (around which the plane waves fade out), the single k-point (0.25, 0.25), Gaussian smearing of 0.02 eV and a dipole correction. Each gas is one molecule in a box, at the same cutoff. Structures were converged on r²SCAN+rVV10's own forces, to 0.03 eV/Å unless a doubt says otherwise, by our optimiser, in which a learned potential only chooses the next point. Each energy is then a single point with a search for lower electronic states, magnetic ones included. The values in HSE06-D3(BJ), rev-vdW-DF2 and RPBE are such single points on r²SCAN+rVV10's structures, and not those methods' own minima or saddles. RPBE has no dispersion term, so can put a state that dispersion binds, as it does a large adsorbed molecule, far too high.", "search": "Paths were searched with the potential PET-MAD (PET-MAD-S 1.6, learned from r²SCAN without spin), with D3(BJ) added. From 2 choices of reacting atoms it relaxed 210 poses with the bonds half made, tried to climb from 20 of them to saddles, and drove the bonds from 20 other starts, and found 36 paths, repeats included. Some of those tries were on this slab with its other bare atoms of group IV capped by H, since the potential can let them catch the fragments. A saddle from there was only a first guess on the bare slab. 3 of the lowest paths were then tried in DFT. The record gives one that runs downhill from the gas if there is one, and otherwise the lowest, preferring those without side reactions. Each saddle has a negative curvature in DFT, and was followed down on both sides. A lower path, or another reaction altogether, may exist. Any barrier between the gas and the path's start wasn't searched for in DFT.", "zero_point_terms": "They are harmonic, from the vibrations of 10 atoms at and around the reacting bonds, with all the others held. Each is for r²SCAN+rVV10's own states, and needn't suit a method whose value is between others.", "warnings": "The optimiser's points go through the program's interface for dynamics, which can warn of a trajectory's energy whenever the search jumps to an unrelated structure. A real change of electronic state at a given structure shows against its single point, and is then listed as a doubt."}, "known_errors": ["This sort of step missed our check against measurements. Against 3 measured activation energies of hydrides' and HCl's sticking on Si(001) and Ge(001), with zero-point terms added and the lowest of our mechanisms for each, r²SCAN+rVV10 was off by 0.33 eV on average (98% of their mean size), and too low in each. On the same structures the error was 0.26 eV (77%) in HSE06-D3(BJ), 0.21 eV (62%) in rev-vdW-DF2, 0.19 eV (57%) in RPBE. An apparent activation energy of sticking is only a rough measure of the saddle's energy from the gas.", "In 94 random steps of this kind, a second search with two to four times the tries found a path more than 0.1 eV lower, or one with no barrier, in 6, where barriers averaged 1.0 eV. Six slower ones hadn't ended, and neither search can find a mechanism that wasn't among its routes.", "On our structures, mostly of non-metals, VASP's single points repeated 133 of r²SCAN+rVV10's barriers to 0.008 eV on average (1% of their mean size), and 159 reaction energies to 0.012 eV (1%). A finer k-mesh moved such values by under 0.01 eV on average (under 1%), and by 0.17 eV at most.", "Energies are electronic ones, extrapolated to no smearing, with no zero-point, thermal or entropy terms and no spin–orbit coupling. They hold for this slab and coverage, and the slab's size wasn't varied for this case."], "reacting_bonds": {"site_and_mechanism": "PH₂ goes to a surface Si atom and H to the other", "bonds_to_form": ["P145–Si11", "H146–Si12"], "bonds_to_break": ["P145–H146"]}, "outcome": "One saddle was found on the path.", "values": [{"quantity": "barrier", "definition": "The energy of the saddle less that of the path's start.", "eV": {"r²SCAN+rVV10": 0.68, "HSE06-D3(BJ)": 0.76, "rev-vdW-DF2": 0.66, "RPBE": 0.64}, "agreement": "The slab's 3 methods with dispersion span 0.10 eV, or 15% of r²SCAN+rVV10's value.", "zero_point_term_to_add_eV": {"r²SCAN+rVV10": -0.1}}, {"quantity": "saddle's energy from the gas", "definition": "The energy of the saddle less that of the reactants apart. It's negative where the saddle lies below the gas's level.", "eV": {"r²SCAN+rVV10": -0.58, "HSE06-D3(BJ)": -0.61, "rev-vdW-DF2": -0.44, "RPBE": -0.08}, "agreement": "The slab's 3 methods with dispersion agree on the sign, and span 0.17 eV, or 29% of r²SCAN+rVV10's value. RPBE, without dispersion, has the same sign as r²SCAN+rVV10.", "zero_point_term_to_add_eV": {"r²SCAN+rVV10": 0.0}}, {"quantity": "reverse barrier", "definition": "The energy of the saddle less that of the path's end.", "eV": {"r²SCAN+rVV10": 1.83, "HSE06-D3(BJ)": 1.83, "rev-vdW-DF2": 1.72, "RPBE": 1.73}, "agreement": "The slab's 3 methods with dispersion span 0.11 eV, or 6% of r²SCAN+rVV10's value.", "zero_point_term_to_add_eV": {"r²SCAN+rVV10": -0.06}}, {"quantity": "adsorption energy", "definition": "The energy of the path's start less that of the reactants apart. It's negative where the gas binds. In that state Si11–P145 formed already, though none of the step's bonds has parted. Only places near the reacting sites were searched.", "eV": {"r²SCAN+rVV10": -1.27, "HSE06-D3(BJ)": -1.37, "rev-vdW-DF2": -1.11, "RPBE": -0.71}, "agreement": "The slab's 3 methods with dispersion agree on the sign, and span 0.26 eV, or 20% of r²SCAN+rVV10's value. RPBE, without dispersion, has the same sign as r²SCAN+rVV10.", "zero_point_term_to_add_eV": {"r²SCAN+rVV10": 0.1}}, {"quantity": "reaction energy", "definition": "The energy of the path's end less that of the reactants apart. It's negative where the step releases energy. The product is the minimum in which this path ends, and may not be the lowest.", "eV": {"r²SCAN+rVV10": -2.41, "HSE06-D3(BJ)": -2.44, "rev-vdW-DF2": -2.16, "RPBE": -1.8}, "agreement": "The slab's 3 methods with dispersion agree on the sign, and span 0.28 eV, or 12% of r²SCAN+rVV10's value. RPBE, without dispersion, has the same sign as r²SCAN+rVV10.", "zero_point_term_to_add_eV": {"r²SCAN+rVV10": 0.06}}], "rate_constants": {"about": "log₁₀ of rates in s⁻¹ over one saddle at one site, by harmonic transition-state theory. Each takes its method's energies, and r²SCAN+rVV10's quantum vibrations of the atoms that the zero-point terms cover, with those under 50 cm⁻¹ raised to that. The spread is that of the methods with dispersion. It isn't the whole error, since tunnelling, other paths, anharmonic motion and the other atoms' entropy are left out. None is given where a barrier is too low for the theory, or from a molecule that the method binds by under 3kT. They haven't been checked against measurements, and aren't rates of growth or etching.", "tables": [{"of": "From the gas over the saddle. It's for a free site and an ideal gas at 1 Torr, and holds while adsorbed molecules mostly desorb again. None is given where they would mostly fill the site.", "rates": [{"celsius": 600, "log10_per_second": {"r²SCAN+rVV10": null, "HSE06-D3(BJ)": null, "rev-vdW-DF2": 4.6, "RPBE": 2.5}}, {"celsius": 800, "log10_per_second": {"r²SCAN+rVV10": null, "HSE06-D3(BJ)": null, "rev-vdW-DF2": 4.2, "RPBE": 2.5}}, {"celsius": 1000, "log10_per_second": {"r²SCAN+rVV10": 4.6, "HSE06-D3(BJ)": 4.7, "rev-vdW-DF2": 4.0, "RPBE": 2.6}, "spread_in_decades": 0.7}]}, {"of": "From the path's start over the saddle. The molecule can desorb instead, so this doesn't rank gases by how readily they react.", "rates": [{"celsius": 400, "log10_per_second": {"r²SCAN+rVV10": 8.0, "HSE06-D3(BJ)": 7.4, "rev-vdW-DF2": 8.1, "RPBE": 8.3}, "spread_in_decades": 0.7}, {"celsius": 600, "log10_per_second": {"r²SCAN+rVV10": 9.0, "HSE06-D3(BJ)": 8.5, "rev-vdW-DF2": 9.1, "RPBE": 9.3}, "spread_in_decades": 0.6}, {"celsius": 800, "log10_per_second": {"r²SCAN+rVV10": 9.7, "HSE06-D3(BJ)": 9.3, "rev-vdW-DF2": 9.8, "RPBE": 9.9}, "spread_in_decades": 0.5}, {"celsius": 1000, "log10_per_second": {"r²SCAN+rVV10": 10.1, "HSE06-D3(BJ)": 9.8, "rev-vdW-DF2": 10.2, "RPBE": 10.3}, "spread_in_decades": 0.4}]}, {"of": "Backwards from the path's end over the saddle.", "rates": [{"celsius": 400, "log10_per_second": {"r²SCAN+rVV10": -0.6, "HSE06-D3(BJ)": -0.6, "rev-vdW-DF2": 0.2, "RPBE": 0.2}, "spread_in_decades": 0.8}, {"celsius": 600, "log10_per_second": {"r²SCAN+rVV10": 2.5, "HSE06-D3(BJ)": 2.5, "rev-vdW-DF2": 3.1, "RPBE": 3.1}, "spread_in_decades": 0.6}, {"celsius": 800, "log10_per_second": {"r²SCAN+rVV10": 4.4, "HSE06-D3(BJ)": 4.4, "rev-vdW-DF2": 4.9, "RPBE": 4.9}, "spread_in_decades": 0.5}, {"celsius": 1000, "log10_per_second": {"r²SCAN+rVV10": 5.8, "HSE06-D3(BJ)": 5.8, "rev-vdW-DF2": 6.2, "RPBE": 6.2}, "spread_in_decades": 0.4}]}]}, "notes": ["HSE06-D3(BJ)'s values are less sure, since the program warned of the surface before the step, the path's start, the saddle and the path's end (dispersion reference change)."], "states": {"about": "All of these are r²SCAN+rVV10's, unless a key names another method. An atom's number is its place in the cell, and a bonded neighbour is any atom within about 1.3 times the sum of the covalent radii, which at a saddle can be a mere contact. Energies count from the surface before the step, with any arriving gas far away. An imaginary wavenumber is from DFT's curvature along a direction that the optimiser's model gave, so its size is a lower limit. Stiff vibrations are the harmonic ones above 1300 cm⁻¹, of the atoms around the reacting bonds alone. Bader's charges are left out where their basins were doubtful, and on a slab with covalent bonds between like atoms, where their signs can mislead. Löwdin's are on another scale, and are too positive by the electrons that their orbitals miss, as their mean shows. A slab's gap and edges are those of the whole thin slab at its k-points, surface states and underside included, so they aren't the material's own. Those points omit Γ, so they can overstate even the slab's gap, and serve only to compare states. Where a molecule has no bound empty level, its LUMO is a state of its box. The dipole is the whole cell's, and is positive where its positive end is on top.", "in_order": [{"state": "the surface before the step", "is": "a minimum", "bonded_neighbours_Å": {"Si11": "Si12 2.33, Si27 2.38, Si23 2.38", "Si12": "Si11 2.33, Si24 2.37, Si28 2.39"}, "loewdin_charges_e": {"Si11": 0.22, "Si12": -0.13, "mean of all atoms": 0.04}, "gap_eV": {"r²SCAN+rVV10": 0.55, "HSE06-D3(BJ)": 0.94}, "band_edges_from_the_vacuum_eV": {"r²SCAN+rVV10": {"highest_filled": -5.27, "lowest_empty": -4.72}, "HSE06-D3(BJ)": {"highest_filled": -5.44, "lowest_empty": -4.5}}, "dipole_e_Å": -0.26}, {"state": "the arriving gas", "is": "a molecule of PH₃", "lengths_Å": {"P145–H146": 1.42}, "stiff_vibrations_per_cm": [2395, 2403, 2405], "bonded_neighbours_Å": {"P145": "H146 1.42, H147 1.42, H148 1.42", "H146": "P145 1.42"}, "loewdin_charges_e": {"P145": 0.06, "H146": 0.04, "mean of all atoms": 0.05}, "homo_lumo_gap_eV": {"r²SCAN+rVV10": 6.77, "HSE06-D3(BJ)": 6.92}}, {"state": "the path's start", "is": "a minimum", "energy_eV": -1.27, "lengths_Å": {"P145–Si11": 2.29, "H146–Si12": 4.07, "P145–H146": 1.41}, "stiff_vibrations_per_cm": [2381, 2448, 2462], "bonded_neighbours_Å": {"Si11": "P145 2.29, Si27 2.41, Si12 2.42, Si23 2.42", "Si12": "Si24 2.39, Si28 2.40, Si11 2.42", "P145": "H146 1.41, H148 1.41, H147 1.41, Si11 2.29", "H146": "P145 1.41"}, "loewdin_charges_e": {"Si11": 0.08, "Si12": -0.2, "P145": 0.47, "H146": 0.08, "mean of all atoms": 0.04}, "gap_eV": {"r²SCAN+rVV10": 0.59, "HSE06-D3(BJ)": 0.98}, "dipole_e_Å": 0.29}, {"state": "the saddle", "is": "a saddle", "energy_eV": -0.58, "lengths_Å": {"P145–Si11": 2.28, "H146–Si12": 2.06, "P145–H146": 1.57}, "angles_deg": {"H146–P145–Si11": 87, "P145–H146–Si12": 114}, "imaginary_wavenumber_per_cm": 903, "stiff_vibrations_per_cm": [1512, 2291, 2447], "bonded_neighbours_Å": {"Si11": "P145 2.28, Si27 2.39, Si23 2.41, Si12 2.41", "Si12": "Si24 2.37, Si28 2.37, Si11 2.41", "P145": "H148 1.41, H147 1.43, H146 1.57, Si11 2.28", "H146": "P145 1.57"}, "loewdin_charges_e": {"Si11": 0.07, "Si12": -0.14, "P145": 0.29, "H146": 0.06, "mean of all atoms": 0.04}, "gap_eV": {"r²SCAN+rVV10": 0.62, "HSE06-D3(BJ)": 1.0}, "dipole_e_Å": 0.16}, {"state": "the path's end", "is": "a minimum", "energy_eV": -2.41, "lengths_Å": {"P145–Si11": 2.27, "H146–Si12": 1.49, "P145–H146": 3.8}, "stiff_vibrations_per_cm": [2165, 2340, 2363], "bonded_neighbours_Å": {"Si11": "P145 2.27, Si12 2.40, Si27 2.40, Si23 2.42", "Si12": "H146 1.49, Si24 2.35, Si28 2.36, Si11 2.40", "P145": "H148 1.42, H147 1.43, Si11 2.27", "H146": "Si12 1.49"}, "loewdin_charges_e": {"Si11": 0.12, "Si12": 0.17, "P145": -0.01, "H146": -0.04, "mean of all atoms": 0.04}, "gap_eV": {"r²SCAN+rVV10": 0.64, "HSE06-D3(BJ)": 1.02}, "dipole_e_Å": -0.22}]}, "structures": {"about": "Positions in Å of the reacting groups and the atoms that hold them, with the vacuum along +z. The slab is periodic in its plane, so two bonded atoms may be printed a cell apart. The minima and saddles are r²SCAN+rVV10's.", "the path's start": "Si11 8.56 7.59 14.78; Si12 10.91 7.68 15.34; Si23 7.90 5.51 13.73; Si24 11.35 5.90 13.80; Si27 7.82 9.65 13.77; Si28 11.41 9.47 13.83; P145 7.49 7.73 16.79; H146 7.76 6.73 17.74; H147 6.08 7.70 16.73; H148 7.73 8.91 17.53", "the saddle": "Si11 8.43 7.59 14.82; Si12 10.81 7.69 15.17; Si23 7.88 5.51 13.74; Si24 11.36 5.85 13.78; Si27 7.80 9.66 13.80; Si28 11.43 9.53 13.80; P145 8.44 7.56 17.09; H146 9.98 7.29 17.01; H147 7.32 7.11 17.86; H148 8.52 8.91 17.50", "the path's end": "Si11 8.33 7.58 15.00; Si12 10.73 7.68 15.02; Si23 7.89 5.55 13.76; Si24 11.37 5.81 13.74; Si27 7.80 9.60 13.81; Si28 11.41 9.56 13.77; P145 7.59 7.46 17.14; H146 11.31 7.66 16.39; H147 6.22 7.60 16.76; H148 7.75 8.85 17.38"}, "run_times": ["relaxations with the learned potential PET-MAD and D3(BJ) (144 atoms): 85 s on 8 vCPUs (AMD EPYC).", "r²SCAN+rVV10 relaxation in our DFT code, with the learned potential PET-MAD choosing the steps, 7 runs (144 to 148 atoms): 62 to 289 s each on 16 vCPUs (AMD EPYC, Intel Xeon).", "r²SCAN+rVV10 single point in our DFT code, with a search for lower electronic states, 10 runs (144 to 148 atoms): 106 to 168 s each on 16 vCPUs (AMD EPYC).", "search for the step's paths with the learned potential PET-MAD and D3(BJ), 2 runs (148 to 162 atoms): 941 to 3,133 s each on 16 vCPUs (AMD EPYC, Intel Xeon).", "r²SCAN+rVV10 relaxation of a molecule in our DFT code, with the learned potential PET-MAD choosing the steps, 2 runs (4 atoms): 12 to 22 s each on 8 vCPUs (AMD EPYC).", "r²SCAN+rVV10 single point of a molecule in our DFT code, with a search for lower electronic states (4 atoms): 16 s on 8 vCPUs (AMD EPYC).", "r²SCAN+rVV10 search for saddles and their ends in our DFT code, with the learned potential PET-MAD choosing the steps (148 atoms): 782 s on 16 vCPUs (AMD EPYC).", "rev-vdW-DF2 single point of a molecule in our DFT code, with a search for lower electronic states (4 atoms): 9 s on 8 vCPUs (AMD EPYC).", "RPBE single point of a molecule in our DFT code, with a search for lower electronic states (4 atoms): 6 s on 8 vCPUs (AMD EPYC).", "HSE06-D3(BJ) single point of a molecule in our DFT code, with a search for lower electronic states (4 atoms): 10 s on 8 vCPUs (AMD EPYC).", "rev-vdW-DF2 single point in our DFT code, with a search for lower electronic states (144 atoms): 53 s on 16 vCPUs (AMD EPYC).", "RPBE single point in our DFT code, with a search for lower electronic states (144 atoms): 41 s on 16 vCPUs (AMD EPYC).", "HSE06-D3(BJ) single point in our DFT code, with a search for lower electronic states (144 atoms): 24 s on one H200.", "rev-vdW-DF2 single points on 3 structures in our DFT code, with a search for lower electronic states (148 atoms): 216 s on 16 vCPUs (AMD EPYC).", "RPBE single points on 3 structures in our DFT code, with a search for lower electronic states (148 atoms): 125 s on 16 vCPUs (AMD EPYC).", "HSE06-D3(BJ) single points on 3 structures in our DFT code, with a search for lower electronic states (148 atoms): 62 s on one H200.", "r²SCAN+rVV10 force constants by finite differences in our DFT code, 4 runs (144 to 148 atoms): 328 to 859 s each on 16 vCPUs (AMD EPYC).", "r²SCAN+rVV10 force constants by finite differences in our DFT code (4 atoms): 36 s on 8 vCPUs (AMD EPYC)."]}